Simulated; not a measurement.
{"formula": "CaZn2Ga6", "space_group": "P4/mmm", "property": "orbital make-up of the electronic states", "method": {"name": "r²SCAN, with Löwdin's projections of the states", "program": "our DFT code", "known_error": "In our tests on 61 crystals, our DFT code and VASP agreed within 0.05 eV on a centre and 1 point on a share nine times in ten, but another choice of orbitals often changes a share by 10 to 60% of itself, and typically moves a centre by 0.1 eV, or by 0.3 for an early metal's d and 0.7 for a metal's p."}, "notes": ["Our DFT code projects the states on free atoms' orbitals, made orthogonal by Löwdin's method, and our own script averages over energy, so counts and shares are approximate.", "A shell's centre is the mean energy of the middle 80% of its filled states, over all its element's atoms, and its marks are the means around their 10% and 90% points. Its count includes its share of the bonds, so a formally empty shell has one too.", "In our tests against measurement (in arXiv:1505.05245 and arXiv:2007.11150), r²SCAN put the d states of Zn and Cd 1.6 to 3.2 eV too high.", "Energies are from the Fermi level, and states are counted down to −17 eV. A shell may have gaps between its marks, so its centre is a mean and needn't be a level. Weight in a distant band can pull a mark far out, and the centre too.", "Densities of states are of both spins, and are converged to about 5%, except beside narrow peaks and in dips. Those at the Fermi level are averaged over about 0.1 eV, so beside a steep edge they take in its tail.", "The rest of the states lies in shells that aren't named, such as most elements' outer s, or in no orbital, as between the atoms. Most metals' empty p shells aren't projected on, so their neighbours' counts and shares take in part of that weight.", "The empty d shell of Ca is projected on for the shares, and not for the counts.", "The d shell of Ca is wide enough to take in part of the neighbours' states, so its weight at the Fermi level can be too high."], "values": {"filled_shells": {"Zn 3d": {"electrons_per_atom": 9.9, "centre_eV": -7.77, "lower_mark_eV": -8.1, "upper_mark_eV": -7.4}, "Ga 4s": {"electrons_per_atom": 1.3, "centre_eV": -5.57, "lower_mark_eV": -10.1, "upper_mark_eV": -1.1}, "Ga 4p": {"electrons_per_atom": 2.1, "centre_eV": -4.01, "lower_mark_eV": -9.0, "upper_mark_eV": -0.6}}, "states_at_the_fermi_level_per_eV_per_atom": 0.42, "mean_states_per_eV_per_atom_in_ranges_from_the_fermi_level": {"−1.5 to 0 eV": 0.36, "−0.3 to 0 eV": 0.46, "0 to 0.3 eV": 0.39, "0 to 1.5 eV": 0.37}, "shares_at_the_fermi_level_percent": {"Ga 4p": 54, "Ga 4s": 21, "Ca 3d": 12, "Zn 3d": 1, "the rest": 13}, "states_at_the_fermi_level_per_eV_per_atom_of_its_element": {"Ca 3d": 0.47, "Zn 3d": 0.011, "Ga 4s": 0.13, "Ga 4p": 0.34}}, "structure": {"cell": {"a": 4.124, "c": 9.75}, "sites": [["Ca", "1a", 0, 0, 0], ["Zn", "2h", 0.5, 0.5, 0.1252], ["Ga", "1b", 0, 0, 0.5], ["Ga", "1d", 0.5, 0.5, 0.5], ["Ga", "4i", 0, 0.5, 0.2863]], "relaxed_in": "r²SCAN", "starting_structure": "a calculated one from the Alexandria database"}, "ground_state": {"method": "r²SCAN", "program": "our DFT code", "energy_above_hull_meV_per_atom": 157, "magnetic_order": "none"}, "notes_on_the_results": {"notes": ["Within 1.5 eV of the Fermi level the density of states, per eV and atom and averaged over about 0.1 eV, is highest (0.47) at −0.10 eV. Within 1.5 eV of the Fermi level it is lowest (0.30) at −1.40 eV."]}, "run_times": {"this_property": ["Our DFT code, r²SCAN single point with density of states, 2 runs (9 atoms, 324 k-points, 1,792-point k-mesh for the density of states): 12 to 15 s each on 16 vCPUs.", "Of these, the runs added for the analysis of the shells (methods run: r²SCAN) used 3.2 vCPU-minutes.", "Of these, the runs added for the analysis of the Fermi level (methods run: r²SCAN) used 4.0 vCPU-minutes.", "A calculation may also rest on runs that weren't added for it."]}}